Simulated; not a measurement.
{"formula": "AgBSe2", "space_group": "C2/c", "property": "lattice thermal conductivity", "of": {"temperature_K": 300}, "method": {"name": "harmonic phonons by finite displacements in r²SCAN", "program": "Our DFT code for the forces and phonopy 4.13 for the interpolation, with our own scripts for the force constants and sums", "known_error": "In our tests of r²SCAN, 11 of 136 crystals with a measured structure had an imaginary mode, and in 7 crystals whose lowest mode was at 20i to 73i cm⁻¹, VASP's lay within 9 cm⁻¹ of it."}, "notes": ["The remaining notes are on the crystal's structure and ground state.", "r²SCAN puts Cu's and Ag's filled d levels too high, so such a compound's gap is typically 0.6 to 1.1 eV too narrow, and can close."], "caution": "Some of these results are doubtful; see the notes after them.", "values": {"conductivity_W_per_m_K": null}, "structure": {"cell": {"a": 7.911, "b": 8.228, "c": 5.551, "beta": 122.29}, "sites": [["Ag", "4e", 0, 0.0558, 0.25], ["B", "4e", 0, 0.5088, 0.25], ["Se", "8f", 0.1677, 0.3724, 0.1419]], "relaxed_in": "r²SCAN", "starting_structure": "a calculated one from the Alexandria database"}, "ground_state": {"method": "r²SCAN", "program": "our DFT code", "energy_above_hull_meV_per_atom": 85, "magnetic_order": "none"}, "notes_on_the_results": {"notes": ["No conductivity was calculated, since the Boltzmann equation needs every phonon to be real.", "There are imaginary modes at 3 of the 6 wavevectors that were calculated. The lowest calculated mode is 36i cm⁻¹ at Γ. It has 61% of its kinetic energy on Ag and 37% on Se, and moves the atoms mostly along c. Ag moves furthest. So the crystal would distort at 0 K, unless zero-point motion prevents it. Heat can make such a structure stable, which harmonic phonons can't show.", "The remaining notes are on the crystal's structure and ground state.", "Another structure of this formula, one built by analogy with a form of CuBSe₂, in space group I-42d, lies 32 meV per atom below the crystal."]}, "run_times": {"this_property": ["Our DFT code, r²SCAN single point, 15 runs (8 atoms, 192 k-points): 24 to 45 s each on 4 vCPUs (Intel Xeon), summing to 10 min.", "Our DFT code, r²SCAN single point, 43 runs (16 atoms, 96 k-points): 19 to 52 s each on 16 vCPUs (Intel Xeon), summing to 20 min.", "Our DFT code, r²SCAN DFPT permittivity and Born charges with their ground state (8 atoms, 100 k-points, further k-points of its own for the field's response): 42 s on 16 vCPUs (Intel Xeon).", "phonopy, phonon spectrum and thermal properties from given force constants (8 atoms): 2 s on 4 vCPUs (AMD EPYC).", "phonopy, phonon density of states from given force constants (8 atoms): 1 s on 4 vCPUs (AMD EPYC).", "Together these used 6.1 vCPU-hours."]}}